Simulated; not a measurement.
{"formula": "Rb5CuP2", "space_group": "R-3m", "property": "refractive index and optical absorption", "method": {"name": "r²SCAN+rVV10 by independent particles, moved to HSE06's gap, without excitons, local fields, phonons or spin–orbit coupling", "program": "dft", "known_error": "In our tests on 54 crystals with direct gaps over 1.2 eV, it missed the refractive index measured below the gap by 3% on average, while Abbe numbers were about a quarter too high, and absorption near the edge was often only half the measured."}, "notes": ["The onsets share the error of HSE06's gap. In our tests on 80 compounds of Cu or Ag, HSE06 missed the measured gap by 0.35 eV on average, and was usually too narrow.", "The remaining notes are on the crystal's structure and ground state.", "The gap in r²SCAN+rVV10 is typically 20 to 30% too narrow, by our tests."], "caution": "Some of these results are doubtful; see the notes after them.", "values": {"refractive_index_at_long_wavelengths": 2.38, "electronic_permittivity": 5.68, "refractive_index_at_589_nm": 2.84, "refractive_index_at_589_nm_by_polarisation": {"across c": 2.64, "along c": 3.19}, "birefringence_at_long_wavelengths": 0.276, "birefringence_at_589_nm": 0.542, "abbe_number": null, "onset_of_direct_absorption_at_1_per_μm_eV": 2.23, "onset_above_band_gap_eV": 0.71, "onset_of_direct_absorption_at_10_per_μm_eV": 2.57, "direct_absorption_at_589_nm_per_μm": 0.36, "efficiency_of_an_ideal_solar_cell_0.5_μm_thick_by_direct_absorption_percent": 12.4}, "structure": {"cell": {"a": 5.797, "c": 26.182}, "sites": [["Rb", "3a", 0, 0, 0], ["Rb", "6c", 0, 0, 0.1389], ["Rb", "6c", 0, 0, 0.2834], ["Cu", "3b", 0, 0, 0.5], ["P", "6c", 0, 0, 0.4154]], "relaxed_in": "r²SCAN+rVV10", "starting_structure": "a calculated one from the Alexandria database"}, "ground_state": {"method": "r²SCAN+rVV10", "program": "dft", "energy_above_hull_meV_per_atom": 0, "magnetic_order": "none"}, "notes_on_the_results": {"notes": ["Every transition is moved up by 0.35 eV, which makes the least direct gap 1.84 eV, as in HSE06. The band gap in HSE06 is 1.53 eV, and without phonons nothing is absorbed between the two.", "The transition across r²SCAN+rVV10's least direct gap, at Γ, is forbidden or nearly so: its Kane energy 2|p|²/m is under 0.01 eV. The first transition at that point whose mean Kane energy is 1 eV or more lies 0.75 eV higher.", "Direct absorption that is under 1 per μm, but can still matter in a thick piece, begins at the least direct gap of 1.84 eV.", "Some polarisation reaches 1 per μm at 2.20 eV, and at 2.39 eV all of them do, a spread of 0.19 eV. By axis, it is first reached at 2.20 eV across c and 2.39 eV along c.", "Up to 9 eV, the mean ε₂, smoothed by 0.1 eV, has peaks of 8.4 at 2.9 eV, 6.8 at 3.5 eV, 7.4 at 4.5 eV and 1.5 at 8.1 eV.", "Light of 589 nm lies above the direct gap, so the index there is the real part of a complex one, which we haven't tested and which can change fast with the wavelength. The mean index rises by 0.7572 from 656 to 486 nm, for an Abbe number of 2.4, which doesn't count, since the crystal absorbs at or near those wavelengths.", "Sunlight (AM1.5G) offers 28.1 mA/cm² above the band gap of 1.53 eV, of which a film 500 nm thick on a mirror, with no reflection at its front, absorbs 11.2 by direct transitions. With only the radiative loss of a perfect absorber with that gap, a film's efficiency would be 12.4%. With so indirect a gap a real film also absorbs with a phonon's help, as silicon does, and could be far more efficient."]}, "run_times": {"this_property": ["HSE06 single point with band energies (8 atoms, 64 k-points, bands at 3 k-points): 15 s on 16 vCPUs (AMD EPYC).", "r²SCAN+rVV10 single point with independent-particle optics (8 atoms, 108 k-points, 82 bands, k·p interpolation between the k-points): 22 s on 4 vCPUs (AMD EPYC).", "r²SCAN+rVV10 single point with independent-particle optics (8 atoms, 108 k-points, 1 k-point for the optics, 14 empty bands): 14 s on 4 vCPUs (AMD EPYC).", "Together these used 6.4 vCPU-minutes."]}}